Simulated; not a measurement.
{"series": "Core levels after a step on α-cristobalite SiO₂(101) with 4.9 single silanols per nm²: first VOL₃ binds at O–H and loses L as HL; and in this step H₂O replaces the grafted group's L with OH, releasing HL", "what_changes": "the ligand L", "about": "These values are gathered from the members' own records, and the series may have further members that aren't given here. A pair of members is compared in the methods that have both. The methods disagree on it if two put it in opposite orders, each by more than any stated margin, and it's otherwise too close to tell if one is within that margin. Signs are counted likewise. A percentage is null where the mean size is within the margin. Agreement between methods doesn't show that they're right.", "quantities": [{"quantity": "V 2p3/2 binding energy from the clean face's vacuum level, in eV", "methods_and_checks": ["Plane-wave PAW DFT in VASP 6.6.1, as the difference of total energies with and without a core hole, corrected on a surface for the hole's periodic images. Each functional takes the same structure, which r²SCAN+rVV10 in our DFT code relaxed, mostly from a learned potential's proposal. Each element's binding energies are tied to one measured line, so the functionals' agreement on their size shows little, and it's their changes between members that test them. The runs have a frozen core, and on our test molecules r²SCAN's 2p shifts of Al, Si, P and S were on average 6 to 7% larger than all-electron PySCF's, by up to 0.6 eV, and some metals' were off by as large a share or more. A small shift whose initial- and final-state parts nearly cancel can be off by a larger one. A member with unlike atoms of an element gives the sort that its note names. Unless the quantity names an element, that atom can be of another element from one member to the next, as the one that binds comes first. Outside metals each face has its own zero, its vacuum level, so a change of binding energy between faces includes that of their potentials, and spectra wouldn't show it as it stands. Members can differ in their site and coverage, and their own records have the known errors."], "members": [{"member": "Cl", "note": "2p3/2 of V in ClHO2V, bonded to 2 O and Cl, and to O of the surface; its own record has a doubt; its sort is unchecked against measurements. Its energy was slow to settle, probably as electrons drifted into a level that the hole pulls down, so every functional's value may include some or all of that transfer. Its values, but for PBEsol's, are from a second start, which stops sooner, with less transfer of electrons, and where a transfer is real the first may be the better.", "r²SCAN": 523.49, "HSE06": 523.66, "PBEsol": 522.93}, {"member": "OiPr", "note": "2p3/2 of V in C3H8O3V, bonded to 3 O, and to O of the surface; its own record has a doubt; its sort is unchecked against measurements. Its energy was slow to settle, probably as electrons drifted into a level that the hole pulls down, so every functional's value may include some or all of that transfer.", "HSE06": 523.39, "PBEsol": 522.65}]}, {"quantity": "O 1s binding energy from the clean face's vacuum level, in eV", "methods_and_checks": ["Plane-wave PAW DFT in VASP 6.6.1, as the difference of total energies with and without a core hole, corrected on a surface for the hole's periodic images. Each functional takes the same structure, which r²SCAN+rVV10 in our DFT code relaxed, mostly from a learned potential's proposal. Each element's binding energies are tied to one measured line, so the functionals' agreement on their size shows little, and it's their changes between members that test them. The runs have a frozen core, and on our test molecules r²SCAN's 2p shifts of Al, Si, P and S were on average 6 to 7% larger than all-electron PySCF's, by up to 0.6 eV, and some metals' were off by as large a share or more. A small shift whose initial- and final-state parts nearly cancel can be off by a larger one. A member with unlike atoms of an element gives the sort that its note names. Unless the quantity names an element, that atom can be of another element from one member to the next, as the one that binds comes first. Outside metals each face has its own zero, its vacuum level, so a change of binding energy between faces includes that of their potentials, and spectra wouldn't show it as it stands. Members can differ in their site and coverage, and their own records have the known errors."], "members": [{"member": "Cl", "note": "1s of O in ClHO2V, bonded to H and V; its sort is unchecked against measurements", "r²SCAN": 537.8, "HSE06": 537.83, "PBEsol": 537.77}, {"member": "OiPr", "note": "1s of O in C3H8O3V, bonded to V; its sort is unchecked against measurements", "r²SCAN": 536.94, "HSE06": 537.04, "PBEsol": 537.0}], "agreement": {"margin": 0.1, "all methods": {"on_each_member's_sign": {"agree": 2, "disagree": 0}, "on_each_pair's_order": {"agree": 1, "disagree": 0}}, "HSE06 against r²SCAN": {"on_each_member's_sign": {"agree": 2, "disagree": 0}, "on_each_pair's_order": {"agree": 1, "disagree": 0}, "mean_difference": 0.065, "mean_absolute_difference_as_percent_of_the_mean_size": 0.0, "mean_absolute_difference_in_changes_between_members_as_percent_of_their_mean_size": 8.1}, "PBEsol against r²SCAN": {"on_each_member's_sign": {"agree": 2, "disagree": 0}, "on_each_pair's_order": {"agree": 1, "disagree": 0}, "mean_difference": 0.015, "mean_absolute_difference_as_percent_of_the_mean_size": 0.0, "mean_absolute_difference_in_changes_between_members_as_percent_of_their_mean_size": 10.5}}}, {"quantity": "shift from the substrate's own line, of a surface atom that the species has changed, in eV", "methods_and_checks": ["Plane-wave PAW DFT in VASP 6.6.1, as the difference of total energies with and without a core hole, corrected on a surface for the hole's periodic images. Each functional takes the same structure, which r²SCAN+rVV10 in our DFT code relaxed, mostly from a learned potential's proposal. Each element's binding energies are tied to one measured line, so the functionals' agreement on their size shows little, and it's their changes between members that test them. The runs have a frozen core, and on our test molecules r²SCAN's 2p shifts of Al, Si, P and S were on average 6 to 7% larger than all-electron PySCF's, by up to 0.6 eV, and some metals' were off by as large a share or more. A small shift whose initial- and final-state parts nearly cancel can be off by a larger one. A member with unlike atoms of an element gives the sort that its note names. Unless the quantity names an element, that atom can be of another element from one member to the next, as the one that binds comes first. Outside metals each face has its own zero, its vacuum level, so a change of binding energy between faces includes that of their potentials, and spectra wouldn't show it as it stands. Members can differ in their site and coverage, and their own records have the known errors."], "members": [{"member": "Cl", "note": "1s of surface O bonded to Si, and to V of the species; its sort is unchecked against measurements", "r²SCAN": -0.39, "HSE06": -0.37, "PBEsol": -0.35}, {"member": "OiPr", "note": "1s of surface O bonded to Si, and to V of the species; its sort is unchecked against measurements", "r²SCAN": -0.75, "HSE06": -0.72, "PBEsol": -0.72}], "agreement": {"margin": 0.1, "all methods": {"on_each_member's_sign": {"agree": 2, "disagree": 0}, "on_each_pair's_order": {"agree": 1, "disagree": 0}}, "HSE06 against r²SCAN": {"on_each_member's_sign": {"agree": 2, "disagree": 0}, "on_each_pair's_order": {"agree": 1, "disagree": 0}, "mean_difference": 0.025, "mean_absolute_difference_as_percent_of_the_mean_size": 4.4, "mean_absolute_difference_in_changes_between_members_as_percent_of_their_mean_size": 2.8}, "PBEsol against r²SCAN": {"on_each_member's_sign": {"agree": 2, "disagree": 0}, "on_each_pair's_order": {"agree": 1, "disagree": 0}, "mean_difference": 0.035, "mean_absolute_difference_as_percent_of_the_mean_size": 6.1, "mean_absolute_difference_in_changes_between_members_as_percent_of_their_mean_size": 2.8}}}]}